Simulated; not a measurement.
{"reaction": "MoI4 → MoI3 + I", "what": "Loss of I from molybdenum tetraiodide as a radical, in the gas", "about": "Each species is calculated as one uncharged molecule in vacuum, in its lowest form found, whatever its form in a real solid, liquid or vapour. Molecules are chosen to fill series, and some have never been made.", "series": ["Loss of I from MI4 as a radical, in the gas", "Loss of X from MoX4 as a radical, in the gas", "Loss of I from MoIₙ as a radical, in the gas"], "method": {"program": "The DFT code, in Gaussian basis sets, with all electrons and scalar relativity (X2C).", "structures": "Shapes, conformers and spins were searched with the learned potential OrbMol-v2. The lowest few of each spin were then relaxed in PBE0-D3(BJ), which also gave the harmonic vibrations. That used x2c-TZVPPall on C and H, and the energies' basis on other atoms.", "energies": "Single points on those structures, each with a search for lower electronic states, in x2c-TZVPPall (quadruple zeta from K on) with added diffuse functions, and with no counterpoise correction. Open shells are unrestricted, and so is a singlet where that lowers it. Each species has the spin that is lowest in ωB97M-V, which is the main method. ωB97M(2) is a double hybrid. Its second-order term can fail badly for a partly filled d shell, above all in the first row.", "CCSD(T)": "On restricted Hartree–Fock orbitals, in x2c-TZVPPall, plus MP2's change on going to x2c-QZVPPall with added diffuse functions. Hf to Hg instead have cc-pwCVTZ-PP and cc-pwCVQZ-PP, with core potentials. The valence is correlated, with any shells just under it, and the rest is frozen. It isn't extrapolated to a complete basis.", "thermal_terms": "An ideal gas at 1 bar, of rigid rotors with PBE0-D3(BJ)'s unscaled harmonic vibrations. The entropy of modes under about 100 cm⁻¹ is damped by Grimme's formula. Only one conformer counts, so entropies and free energies of floppy molecules are rough. All the methods share these terms, and the spin–orbit shift.", "charges_and_bond_orders": "Intrinsic charges and spin populations come from the DFT code's own form of intrinsic atomic orbitals, and bond orders are Wiberg–Mayer indices in similar orbitals.", "spin_orbit_coupling": "Its shift is that of self-consistent two-component PBE0, in a triple-zeta basis with spin–orbit core potentials on heavy atoms. A light degenerate radical has its first-order lowering instead, and a free F, Cl or Br atom has its hydride's shift plus that lowering (an atom's from the DFT code's built-in PBE atom)."}, "check_against_measurements": "On 30 measured transition metals' bond enthalpies (nearly all to F, Cl or methyl, and none of them to Zr or Hf), ωB97M-V is off by a mean of 18 kJ/mol (4.8%), and passes the marks that were set beforehand. Its changes between like molecules are 23% off, and 47 of the 49 clear ones have the right sign. The other methods' mean errors are PBE0-D3(BJ) 3.7%, r²SCAN-D4 6.2%, ωB97M(2) 5.3%, CCSD(T) 3.8% on 25. CCSD(T)'s leaves out 1 case with a free Cu atom or opposed spins, withheld by a rule made after this check showed that such values can be far off.", "check_of_the_search": "Of 139 random reactions that were searched again, with 2.5 times the effort and other random starts, 0 of 263 species and 2 of 32 saddles came out over 4 kJ/mol lower. The largest fall in a barrier was 41 kJ/mol (13%). The reaction enthalpies moved by a mean of 0.1 kJ/mol (0.04%). That leaves out 1 whose repeat hadn't ended.", "doubts": ["Some of these results are doubtful; see the notes after them."], "products_less_reactants": {"enthalpy_at_298_K_kJ_per_mol": {"ωB97M-V": 190.9, "PBE0-D3(BJ)": 221.4, "r²SCAN-D4": 237.3, "ωB97M(2)": 232.5, "CCSD(T)": 218.2}, "agreement": "The 5 values agree on its sign. They span 46 kJ/mol, or 24% of ωB97M-V's.", "its_parts_kJ_per_mol": {"ωB97M-V electronic energy": 223.7, "spin–orbit shift": -31.1, "PBE0-D3(BJ) zero-point energy": -2.2, "heating to 298 K": 0.6}, "PBE0-D3(BJ)_entropy_at_298_K_J_per_mol_K": 145, "ωB97M-V_Gibbs_energy_at_1_bar_kJ_per_mol": {"298 K": 148, "500 K": 116, "700 K": 85}, "D3(BJ)_dispersion's_part_of_PBE0's_value_kJ_per_mol": 16.4}, "the_broken_bond_in_PBE0-D3(BJ)": {"ligand": "I", "distances_Å": {"Mo–I": 2.567}, "bond_order": 1.09, "relaxed_force_constant_N_per_m": 193, "ligand's_intrinsic_charge_e": -0.17, "ligand's_Bader_charge_e": -0.31, "electronic_energy_to_part_the_unrelaxed_fragments_kJ_per_mol": 270, "their_relaxation_afterwards_kJ_per_mol": {"the rest": -17, "the ligand": 0}}, "ceilings_on_the_rate": {"method": "A rough ceiling, as no path was searched: the equilibrium constant, times the rate at which the two products would rejoin if every collision of hard spheres 5 Å across did so, and at most kT/h. A barrier to rejoining, a change of spin or the need to line up makes the real rate lower, perhaps by powers of ten. It's the forward rate alone, in the high-pressure limit, so a small molecule at a reactor's pressure can be far slower, and a surface far faster. The rates aren't checked against measurements, and an error of 10 kJ/mol changes one 8-fold at 300 °C. The methods share their entropies, whose error can be tenfold too, and isn't in the spread.", "200 °C": {"log10_of_the_rate_per_s": {"ωB97M-V": -3.7, "PBE0-D3(BJ)": -7.1, "r²SCAN-D4": -8.9, "ωB97M(2)": -8.3, "CCSD(T)": -6.7}, "spread_across_methods_in_powers_of_ten": 5.1, "in_ωB97M-V": {"set_by": "the products' parting", "ΔH_kJ_per_mol": 190, "log10_of_the_prefactor_of_exp(−ΔH/RT)_per_s": 17.3}}, "300 °C": {"log10_of_the_rate_per_s": {"ωB97M-V": 0.0, "PBE0-D3(BJ)": -2.8, "r²SCAN-D4": -4.3, "ωB97M(2)": -3.8, "CCSD(T)": -2.5}, "spread_across_methods_in_powers_of_ten": 4.2, "in_ωB97M-V": {"set_by": "the products' parting", "ΔH_kJ_per_mol": 190, "log10_of_the_prefactor_of_exp(−ΔH/RT)_per_s": 17.3}}, "400 °C": {"log10_of_the_rate_per_s": {"ωB97M-V": 2.6, "PBE0-D3(BJ)": 0.2, "r²SCAN-D4": -1.0, "ωB97M(2)": -0.7, "CCSD(T)": 0.4}, "spread_across_methods_in_powers_of_ten": 3.6, "in_ωB97M-V": {"set_by": "the products' parting", "ΔH_kJ_per_mol": 190, "log10_of_the_prefactor_of_exp(−ΔH/RT)_per_s": 17.3}}}, "species": [{"species": "MoI4", "name": "molybdenum tetraiodide", "formula": "I4Mo", "spin": "triplet", "⟨S²⟩_in_ωB97M-V": 2.028, "spins_tried": ["singlet", "triplet"], "electronic_energies_of_other_low_spins_over_this_one_kJ_per_mol": {"broken-symmetry singlet (a mixture of spins, with ⟨S²⟩ = 1.01 in ωB97M-V)": {"ωB97M-V": 30.4, "PBE0-D3(BJ)": 32.7, "r²SCAN-D4": 37.2, "ωB97M(2)": 27.2}}, "starts_relaxed": {"by the learned potential": 22, "by DFT, until clearly higher": 10}, "in_PBE0-D3(BJ)": {"bonds_to_the_centre": [{"ligand": "I", "count": 4, "distances_Å": {"Mo–I": 2.566}, "bond_order": 1.09, "relaxed_force_constant_N_per_m": 193, "ligand's_intrinsic_charge_e": -0.17}], "angles_degrees": {"I–Mo–I": [109, 110]}, "centre's_charge_e": {"intrinsic": 0.68, "Bader": 1.24}, "centre's_intrinsic_spin_population": 1.81, "dipole_moment_D": 0.0, "highest_filled_level_eV": -6.75, "orbital_gap_eV": 3.11, "zero_point_energy_kJ_per_mol": 7.3, "entropy_at_298_K_J_per_mol_K": 429, "strongest_harmonic_infrared_bands_[cm⁻¹,km/mol]": [[267, 116]], "atoms_Å": "Mo 0.000 0.000 0.000; I 0.612 -2.488 0.137; I 0.106 0.773 -2.445; I 1.658 1.369 1.400; I -2.376 0.349 0.904"}}, {"species": "MoI3", "name": "molybdenum triiodide", "formula": "I3Mo", "spin": "quartet", "⟨S²⟩_in_ωB97M-V": 3.789, "spins_tried": ["doublet", "quartet"], "electronic_energies_of_other_low_spins_over_this_one_kJ_per_mol": {"broken-symmetry doublet (a mixture of spins, with ⟨S²⟩ = 1.74 in ωB97M-V)": {"ωB97M-V": 65.9, "PBE0-D3(BJ)": 65.4, "r²SCAN-D4": 53.2, "ωB97M(2)": 66.8}}, "starts_relaxed": {"by the learned potential": 22, "by DFT, until clearly higher": 10}, "in_PBE0-D3(BJ)": {"bonds_to_the_centre": [{"ligand": "I", "count": 3, "distances_Å": {"Mo–I": 2.579}, "bond_order": 1.04, "relaxed_force_constant_N_per_m": 184, "ligand's_intrinsic_charge_e": -0.23}], "angles_degrees": {"I–Mo–I": [120]}, "centre's_charge_e": {"intrinsic": 0.71, "Bader": 1.13}, "centre's_intrinsic_spin_population": 3.08, "dipole_moment_D": 0.0, "highest_filled_level_eV": -6.86, "orbital_gap_eV": 3.0, "zero_point_energy_kJ_per_mol": 5.1, "entropy_at_298_K_J_per_mol_K": 393, "strongest_harmonic_infrared_bands_[cm⁻¹,km/mol]": [[276, 78]], "atoms_Å": "Mo 0.000 0.000 0.000; I -0.528 -0.169 -2.519; I 1.831 1.616 0.831; I -1.308 -1.449 1.685"}}, {"species": "I", "name": "iodine atom", "formula": "I", "smiles": "[I]", "spin": "doublet", "⟨S²⟩_in_ωB97M-V": 0.753}], "notes_on_the_results": {"doubts": ["ωB97M-V's reaction energy is 27 kJ/mol below CCSD(T)'s 251 (both electronic), so the main value is unsure."]}, "run_times": ["search over shapes, conformers and spins, with the learned potential OrbMol-v2, 2 runs (4 to 5 atoms): 17 to 19 s each on 4 vCPUs (AMD EPYC).", "PBE0-D3(BJ) relaxations and vibrations, in the DFT code (5 atoms): 4,663 s on 8 vCPUs (AMD EPYC).", "single points in four functionals, with PBE0's charges and bond orders, in the DFT code, 2 runs (5 atoms): 234 to 417 s each on 8 vCPUs (AMD EPYC).", "PBE0-D3(BJ) relaxations and vibrations, in the DFT code, 2 runs (1 to 4 atoms): 6 to 8,760 s each on 4 vCPUs (AMD EPYC).", "single points in four functionals, with PBE0's charges and bond orders, in the DFT code, 3 runs (1 to 4 atoms): 7 to 771 s each on 4 vCPUs (AMD EPYC).", "PBE0 single points without and with spin–orbit coupling, in the DFT code, 3 runs (1 to 5 atoms): 4 to 157 s each on 4 vCPUs (AMD EPYC).", "CCSD(T) in a triple-zeta basis, and MP2 in a quadruple-zeta one, in the DFT code, in which at least one calculation stopped for want of memory (5 atoms): 712 s on 16 vCPUs (AMD EPYC).", "CCSD(T) in a triple-zeta basis, and MP2 in a quadruple-zeta one, in the DFT code (5 atoms): 1,129 s on 32 vCPUs (AMD EPYC).", "CCSD(T) in a triple-zeta basis, and MP2 in a quadruple-zeta one, in the DFT code (4 atoms): 830 s on 16 vCPUs (AMD EPYC).", "CCSD(T) in a triple-zeta basis, and MP2 in a quadruple-zeta one, in the DFT code (1 atoms): 5 s on 4 vCPUs (AMD EPYC).", "PBE0-D3(BJ) single points of the two unrelaxed fragments, in the DFT code (4 atoms): 55 s on 4 vCPUs (AMD EPYC)."]}